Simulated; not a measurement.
{"formula": "CaSn2Bi2", "space_group": "R-3m", "property": "optical response and colour of a metal", "method": {"name": "r²SCAN+rVV10", "program": "dft", "known_error": "In our tests on 21 metals, its reflectance near 633 nm missed the measured one by 4 percentage points in the median, but by 19 to 28 in copper, TiN and AuAl₂, and in an earlier test by 38 in VN."}, "notes": ["The spectrum is that of independent particles, without local fields or spin–orbit coupling. The free electrons' damping isn't calculated, but taken as 0.1 eV. The transitions between bands are smeared by 0.1 eV, and their lifetimes, which would smooth peaks and dips, are left out.", "A reflectance is a flat surface's at normal incidence, and the colour is that of its mirror reflection in daylight. They and ε are means over polarisations. The film is free-standing and has that mean ε, and the sunlight is AM1.5G. The sphere is far smaller than the wavelength, and a value for a range is a mean over photon energy."], "caution": "Some of these results are doubtful; see the notes after them.", "structure": {"cell": {"a": 4.515, "c": 27.139}, "sites": [["Ca", "3a", 0, 0, 0], ["Sn", "6c", 0, 0, 0.2039], ["Bi", "6c", 0, 0, 0.4058]], "relaxed_in": "r²SCAN+rVV10", "starting_structure": "a calculated one from the Alexandria database"}, "values": {"unscreened_plasma_energy_of_free_electrons_eV": null, "polarisation_of_plasmon_and_onset": "none, as they are those of the mean ε", "lowest_plasmon_eV": null, "interband_onset_eV": null, "reflectance_percent": {"450 nm": 67, "550 nm": 62, "633 nm": 58, "650 nm": 58}, "permittivity_at_633_nm": {"ε1": 18, "ε2": 38}, "interband_ε2": {"0.5 eV": 19, "0.75 eV": 24, "1 eV": 23, "1.25 eV": 25, "1.5 eV": 27, "2 eV": 39, "3 eV": 25, "5 eV": 2.3}, "colour_CIELAB": {"L*": 83, "a*": 0, "b*": -5, "C*": 5}, "sunlight_absorbed_by_an_opaque_piece_percent": 42, "daylight_through_a_10_nm_film_percent": 11, "width_of_hyperbolic_range_eV": 0.0, "absorption_of_a_small_sphere_in_water_um2_per_um3": {"400 to 700 nm": 7.0, "700 to 1350 nm": 2.4}, "mean_interband_ε2_from_800_to_2500_nm": 24}, "ground_state": {"method": "r²SCAN+rVV10", "program": "dft", "energy_above_hull_meV_per_atom": 56, "magnetic_order": "none"}, "notes_on_the_results": {"notes": ["In this method it is a semimetal, whose few free carriers depend on how the Fermi level is smeared. Their plasma energy comes out about 1.2 eV (1.4 across c and 0.9 along c), which is too rough to count as a value, and the plasmon gets none either.", "Up to 8 eV, the mean ε₂ of the transitions between bands has local peaks of 39 at 2.1 eV and 2.7 at 7.5 eV. It is already over 1 at 0.3 eV, the lowest energy that is looked at, so no onset is given.", "At 633 nm, by axis, ε is 17 + 47i across c and 20 + 19i along c. Depending on the polarisation, it reflects 63% across c and 49% along c, a contrast of 14 points.", "The absorption of a small sphere of it in water has no strong, clear peak between 0.5 and 5 eV, but rises to 125 μm² per μm³ by 5 eV. The sphere's plasmon needs ε₁ near −3.5 and a small ε₂.", "From 2.15 eV to 2.85 eV, ε₁ is negative for one polarisation and positive for another. But to count as hyperbolic it has to be larger in size than ε₂ in both, and no such range is 0.05 eV wide. Within that stretch it comes nearest at 2.58 eV, where ε is −11 + 34i across c and 12 + 40i along c."]}, "run_times": {"this_property": ["r²SCAN+rVV10 single point with independent-particle optics (5 atoms, 400 k-points, 83 bands, k·p interpolation between the k-points): 93 s on 4 vCPUs (Intel Xeon)."]}}